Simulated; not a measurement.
{"subject": "Diffusion of one Rh adatom on Rh(111) with a quarter monolayer of N", "series": ["Adatoms on Rh(111) with a quarter monolayer of N, in which the adatom changes", "Rh adatoms on Rh(111), with a quarter monolayer of an adsorbate, in which the adsorbate changes"], "substrate": "The cell has Rh₆₄N₄ and one adatom, in 10.69 × 10.69 Å at 60°, and is 23.3 Å high. It was cut from the fcc crystal (a = 3.780 Å in PBEsol), with close-packed rows along x, and its lowest 32 atoms are held. The added element's arrangement is a chosen model, p(2×2) and begun in the fcc hollows, and wasn't compared with others, such as mixed, clustered or misfitted ones. The clean slab was relaxed in each semilocal method, also from one random shake, which found nothing lower by over 0.02 eV. The lowest site's slab was also relaxed without its adatom. It ended under that clean slab, by 0.94 eV in PBEsol (with atoms moved by up to 1.5 Å), 0.71 eV in r²SCAN+rVV10 (with atoms moved by up to 1.6 Å) and 0.71 eV in RPBE (with atoms moved by up to 1.6 Å). So there adsorption energies count from that reconstructed layer, which this cell's size may select, and whose arrangement the site may or may not share. The clean surface's other values, the changes from it and the names of places are of the first structure. No other reconstruction was tried, whatever the real face does.", "method": {"PBEsol": "Plane-wave PAW in the DFT code, with a cutoff of 510 eV (the middle of a smooth one), 3 × 3 k-points centred on Γ, Gaussian smearing of 0.15 eV extrapolated to zero, and a dipole correction. Sites and saddles were run without spin, unless a test of each found a lower magnetic state. Each site and saddle is converged to 0.03 eV/Å on DFT's own forces, and each saddle's DFT curvature along its path is negative or nearly zero, unless a doubt says otherwise. Forces had an SCF tolerance of 1e-6 eV an atom, which is looser than the default. Each energy had the default, and the program's search for lower electronic states. In a magnetic slab that search keeps the order of the slab's moments.", "r²SCAN+rVV10": "Converged in the same way at its own lattice constant (+0.2%), with a cutoff of 510 eV. Its points began at PBEsol's, and it had no search of its own for other sites or paths.", "RPBE": "Converged in the same way at its own lattice constant (+1.9%), with a cutoff of 510 eV. Its points began at PBEsol's, and it had no search of its own for other sites or paths.", "search": "The learned potential PET-MAD-S v1.6.0, corrected to this case's 104 PBEsol points, proposed the structures. From 9 unlike places it found 36 sites and traced 180 paths between sites. Exchange with the surface's atoms isn't covered. Every energy here is DFT's, but which sites a saddle joins, and the stability of each point in other directions, rest on that corrected potential.", "left_out": "The energies have no zero-point or thermal part, and no spin–orbit coupling. The cell is neutral, and the surface has no defects but those named."}, "known_errors": ["No measurement on a strained, capped, alloyed or partly covered metal was compared. Against 87 measured barriers on flat faces, mostly of metals, r²SCAN+rVV10's median error is 26% (0.08 eV), more often too high than too low, which misses our mark of 20%. Between cases that share an adatom or a substrate and differ by over 0.1 eV, it has the right order in 169 of 186 pairs, with a mean error of 47% of the mean difference. The measurements have errors too, and those of different laboratories sometimes differ severalfold. On the 67 that all three have, the median errors are 25% in r²SCAN+rVV10, 26% in PBEsol and 19% in RPBE.", "Against 26 measured adsorption energies of metal atoms, nearly all on metals, r²SCAN+rVV10's median error is 26% (0.53 eV; always guessing the measured median gives 15%), and it binds too strongly in 21. That misses our mark of 10%.", "A harder search from other starts, begun on another potential, was made for 24 random cases of this sort. It changed none of 31 barriers by over 0.03 eV, and 2 more had a value in only one of the searches. Rearranged structures are only met by chance, and it met one over 0.1 eV below the usual search's lowest in 1 of those cases. In one its lowest site was 1.6 eV (20%) higher.", "In 15 random cases on flat metals, two more layers with a finer k-mesh and more vacuum changed barriers by a mean of 0.01 eV (2% of their mean size) and at most 0.03 eV, and adsorption energies by a mean of 0.04 eV (1% or less of their mean size) and at most 0.14 eV. In 1 case the larger cell gave no barrier. In one more the two cells' lowest sites were unlike structures, 2.8 eV apart.", "In 11 random cases on flat metals, a wider cell changed barriers by a mean of 0.01 eV (3% of their mean size) and at most 0.07 eV, and adsorption energies by a mean of 0.04 eV (1% of their mean size) and at most 0.11 eV. In one more the two cells' lowest sites were unlike structures, 1.1 eV apart."], "meanings": "An adsorption energy is from the clean slab and the free atom, and is negative where the atom binds. A barrier for hopping is the highest saddle on the lowest route that was found from the adatom's lowest site to a copy of it, less that site's energy. A structure counts as rearranged, and not as a site, if an atom of the slab has left its place, or if the adatom lies over 2 Å below where it would touch the slab from above (by covalent radii). The capping N isn't counted in that height, so a site may lie between the caps or under them. At a site the N may have moved to the next hollow, but not off the slab.", "doubts": ["Some of these results are doubtful; see the notes after them."], "energies_eV": {"barrier for hopping, in the easiest direction": {"PBEsol": 0.805, "r²SCAN+rVV10": 0.776, "RPBE": 0.727}, "adsorption energy": {"PBEsol": -5.379, "r²SCAN+rVV10": -4.686, "RPBE": -4.081}}, "agreement_between_methods": ["The barrier for hopping spans 0.078 eV among these 3 methods, or 10% of their mean size.", "The adsorption energy spans 1.298 eV among these 3 methods, or 28% of their mean size.", "They agree on the sign of each energy that more than one of them gives."], "rates_per_second": {"about": "At 25, 100, 250 and 400 °C, for crossing one copy of that saddle from the site that its barrier counts from, by transition-state theory with no tunnelling or recrossing. The prefactors haven't been checked against measurements, and an error of 0.1 eV in a barrier changes a rate 49-fold at 25 °C and 5.6-fold at 400 °C.", "hopping, in the easiest direction": {"prefactor": "6.2e12, 7.8e12, 1.1e13, 1.4e13 (assumed to be kT/h, so these rates may be tenfold off or more)", "PBEsol": "1.5e-1, 1.0e2, 1.9e5, 1.3e7", "r²SCAN+rVV10": "4.7e-1, 2.6e2, 3.6e5, 2.2e7", "RPBE": "3.2e0, 1.2e3, 1.1e6, 5.1e7", "fastest_over_slowest": "21, 11, 5.6, 3.8"}}, "routes_in_PBEsol": {"barrier for hopping, in the easiest direction": "Routes of this height span the whole plane. On the corrected potential one of them has 10 moves, of 0.0, 0.2, 0.2, 2.8, 2.0, 0.0, 0.2, 0.2, 2.8 and 2.0 Å, and advances by (8.0, -4.6) Å. A move of under 0.3 Å is the surface's own rearrangement, such as a dimer's flip. At its highest saddle it is mostly the surface's atoms that move."}, "sites_and_saddles_in_PBEsol": {"lowest site": {"nearest_neighbours_A": "1 N at 1.86, 1 N at 1.92, 1 Rh at 2.58, 1 Rh at 2.62, 1 Rh at 2.82", "height_over_the_clean_slab's_outermost_atom_A": 1.03, "most_displaced_atom_of_the_slab": "N, by 1.57 Å, with its neighbours 3 Rh at 1.88 Å", "adatom's_Bader_charge_e": 0.52, "adatom's_Hirshfeld_moment_muB": 0.0, "change_in_the_work_function_eV": -0.67, "atoms_around_the_adatom_A": "Rh 0.00 0.00 0.00; N -1.73 0.11 -0.67; N 1.59 0.54 -0.94; Rh 0.28 1.41 -2.15; Rh -1.17 -1.07 -2.09; Rh 1.62 -1.04 -2.06; Rh -2.36 1.30 -2.00; Rh 2.94 1.32 -2.08; Rh 0.26 -3.24 -2.16"}, "saddle of the hop": {"energy_over_the_lowest_site_eV": 0.805, "nearest_neighbours_A": "1 N at 1.86, 1 N at 1.93, 1 Rh at 2.57, 1 Rh at 2.62, 1 Rh at 2.82", "height_over_the_clean_slab's_outermost_atom_A": 1.02, "most_displaced_atom_of_the_slab": "N, by 1.53 Å, with its neighbours 1 Rh at 1.88, 2 Rh at 1.89 Å", "adatom's_Bader_charge_e": 0.53, "adatom's_Hirshfeld_moment_muB": 0.0, "change_in_the_work_function_eV": -0.64, "adatom's_rough_share_of_the_motion_along_the_path": 0.0, "atoms_around_the_adatom_A": "Rh 0.00 0.00 0.00; N 1.73 0.13 -0.67; N -1.60 0.53 -0.94; Rh -0.28 1.35 -2.16; Rh 1.19 -1.04 -2.08; Rh -1.62 -1.06 -2.05; Rh 2.43 1.30 -1.98; Rh -2.97 1.32 -2.06; Rh -0.28 -3.31 -2.08"}, "other site 1": {"energy_over_the_lowest_site_eV": 0.025, "nearest_neighbours_A": "1 N at 1.86, 1 N at 1.93, 1 Rh at 2.58, 1 Rh at 2.62, 1 Rh at 2.79", "height_over_the_clean_slab's_outermost_atom_A": 1.02, "most_displaced_atom_of_the_slab": "N, by 1.57 Å, with its neighbours 2 Rh at 1.88, 1 Rh at 1.89 Å", "adatom's_Bader_charge_e": 0.52, "adatom's_Hirshfeld_moment_muB": 0.0, "change_in_the_work_function_eV": -0.67, "atoms_around_the_adatom_A": "Rh 0.00 0.00 0.00; N 1.73 0.11 -0.67; N -1.59 0.56 -0.93; Rh -0.27 1.41 -2.14; Rh 1.20 -1.08 -2.07; Rh -1.59 -1.02 -2.06; Rh 2.37 1.30 -1.99; Rh -2.93 1.34 -2.08; Rh -0.24 -3.23 -2.15"}}, "clean_surface": {"work_function_eV": {"PBEsol": 5.68, "r²SCAN+rVV10": 5.67, "RPBE": 5.42}, "top_layer's_d_band_centre_from_the_Fermi_level_eV": {"PBEsol": {"Rh": -1.96}}, "largest_Hirshfeld_moment_of_an_atom_muB": {"PBEsol": 0.0, "r²SCAN+rVV10": 0.61, "RPBE": 0.0}}, "free_atom": {"moment_muB": {"PBEsol": 3.0, "r²SCAN+rVV10": 3.0, "RPBE": 3.0}}, "notes_on_the_results": {"doubts": ["The search in PBEsol stopped at its limit of paths or time, with rival routes untraced, so a barrier may be too high, and the direction that is called the easiest is only the easiest that was found.", "The clean slab is magnetic in r²SCAN+rVV10 (up to 0.61 μB on an atom), but not in PBEsol and RPBE. That magnetism may be an error of the functional, which its values then carry."]}, "run_times": ["r²SCAN+rVV10 relaxation of a bulk metal in the DFT code (1 atoms): 9 s on 8 vCPUs (AMD EPYC).", "r²SCAN+rVV10 relaxation of a clean slab (68 atoms): 1,416 s on 16 vCPUs (AMD EPYC).", "PBEsol relaxation of a bulk metal in the DFT code (1 atoms): 8 s on 8 vCPUs (AMD EPYC).", "PBEsol relaxation of a clean slab, 2 runs (68 atoms): 44 to 264 s each on 16 vCPUs (AMD EPYC).", "search for sites and paths on the learned potential PET-MAD-S v1.6.0 (69 atoms): 6,610 s on 8 vCPUs (AMD EPYC).", "PBEsol single points that steer the search in the DFT code, 25 runs (69 atoms): 82 to 397 s each on 16 vCPUs (AMD EPYC, Intel Xeon, Intel Xeon 6975P-C, Intel Xeon Platinum 8488C).", "search for sites and paths on the learned potential PET-MAD-S v1.6.0, corrected to the DFT points so far, 9 runs (69 atoms): 3,995 to 20,096 s each on 16 vCPUs (AMD EPYC, Intel Xeon).", "PBEsol points that settle a minimum, and its search for lower states, in the DFT code, 2 runs (69 atoms): 504 to 938 s each on 16 vCPUs (Intel Xeon).", "PBEsol points that settle a saddle, and its search for lower states, in the DFT code, 10 runs (69 atoms): 181 to 771 s each on 16 vCPUs (AMD EPYC, Intel Xeon).", "PBEsol single point of a clean slab, with the search for lower states, in the DFT code (68 atoms): 225 s on 16 vCPUs (AMD EPYC).", "PBEsol states of a free atom in the DFT code (1 atoms): 18 s on 8 vCPUs (AMD EPYC).", "r²SCAN+rVV10 single point of a clean slab, with the search for lower states, in the DFT code (68 atoms): 591 s on 16 vCPUs (AMD EPYC).", "r²SCAN+rVV10 states of a free atom in the DFT code (1 atoms): 51 s on 8 vCPUs (AMD EPYC).", "r²SCAN+rVV10 points that settle a minimum, and its search for lower states, in the DFT code, 2 runs (69 atoms): 1,248 to 2,276 s each on 16 vCPUs (Intel Xeon).", "r²SCAN+rVV10 points that settle a saddle, and its search for lower states, in the DFT code, 3 runs (69 atoms): 601 to 1,547 s each on 16 vCPUs (AMD EPYC).", "RPBE relaxation of a bulk metal in the DFT code (1 atoms): 8 s on 8 vCPUs (AMD EPYC).", "RPBE relaxation of a clean slab, 2 runs (68 atoms): 68 to 377 s each on 16 vCPUs (AMD EPYC).", "RPBE single point of a clean slab, with the search for lower states, in the DFT code (68 atoms): 541 s on 16 vCPUs (AMD EPYC).", "RPBE states of a free atom in the DFT code (1 atoms): 24 s on 8 vCPUs (AMD EPYC).", "RPBE points that settle a minimum, and its search for lower states, in the DFT code, 2 runs (69 atoms): 489 to 1,613 s each on 16 vCPUs (AMD EPYC, Intel Xeon).", "RPBE points that settle a saddle, and its search for lower states, in the DFT code, 3 runs (69 atoms): 376 to 558 s each on 16 vCPUs (AMD EPYC).", "PBEsol relaxation of a clean slab (68 atoms): 16 s on one H100.", "PBEsol single point of a clean slab, with the search for lower states, in the DFT code (68 atoms): 25 s on one H100.", "r²SCAN+rVV10 relaxation of a clean slab (68 atoms): 24 s on one H100.", "r²SCAN+rVV10 single point of a clean slab, with the search for lower states, in the DFT code (68 atoms): 32 s on one H100.", "RPBE relaxation of a clean slab (68 atoms): 15 s on one H100.", "RPBE single point of a clean slab, with the search for lower states, in the DFT code (68 atoms): 27 s on one H100."]}